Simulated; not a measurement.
{"formula": "Tl2SrSnO6", "space_group": "R3", "property": "Mössbauer parameters", "of": {"nucleus": "119Sn"}, "method": {"name": "r²SCAN", "program": "dft", "known_error": "In our tests its isomer shifts missed 27 measured ones by 0.12 mm/s on average, and its splittings were typically a quarter off, and too large for tin(II)."}, "notes": ["The parameters are for atoms at rest. Velocities are for the γ ray of 23.87 keV. The splitting has the sign of eQVzz, for the excited level's tabulated quadrupole moment Q of −132 mb (Stone, IAEA, INDC(NDS)-0833, 2021).", "The isomer shift is against CaSnO₃ or SnO₂, from the density at the nucleus by a straight line that is fitted to the measured shifts of 27 sites. How well it ranks similar crystals hasn't been tested.", "Spin–orbit coupling is left out, which can move the gradients at and beside Tl and Sn. In our tests it moved some heavy elements' by next to nothing, and Bi's in Bi₂Se₃ by over half.", "The remaining notes are on the crystal's structure and ground state.", "The gap of an oxide of Zn, Cd, In or tetravalent Sn in r²SCAN is often half the real one."], "values": {"sites": {"Sn": {"isomer_shift_mm_per_s": 0.22, "quadrupole_splitting_mm_per_s": -0.08, "Vzz_1e21_V_per_m2": 1.01, "asymmetry": 0, "Vzz_axis": "along c"}}}, "structure": {"cell": {"a": 5.762, "c": 15.208}, "sites": [["Tl", "3a", 0, 0, 0], ["Tl", "3a", 0, 0, 0.4925], ["Sr", "3a", 0, 0, 0.2206], ["Sn", "3a", 0, 0, 0.7049], ["O", "9b", 0.004, 0.3604, 0.4365], ["O", "9b", 0.0265, 0.7422, 0.6136]], "relaxed_in": "r²SCAN", "starting_structure": "a calculated one from the Alexandria database"}, "ground_state": {"method": "r²SCAN", "program": "dft", "energy_above_hull_meV_per_atom": 64, "magnetic_order": "none"}, "notes_on_the_results": {"notes": ["By Löwdin's projections, Sn's valence shell holds 0.82 s and 1.45 p electrons, of which the p orbital along the axis of Vzz holds 0.48 electrons, and the two across it 0.48 each on average. These counts move charge from anions to cations, so they compare only between sites with like neighbours, and to about 0.03 electron. In our tests an imbalance of under 0.2 electron followed the gradient poorly. In a few test crystals an s electron was worth about +3.6 mm/s of shift, and a p electron −0.4."]}, "run_times": {"this_property": ["r²SCAN single point with electric field gradients (10 atoms, 320 k-points): 21 s on 4 vCPUs (Intel Xeon).", "r²SCAN single point (10 atoms, 320 k-points): 31 s on 4 vCPUs (Intel Xeon).", "Together these used 3.5 vCPU-minutes."]}}